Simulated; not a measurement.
{"formula": "BaAg4In2", "space_group": "I4/mcm", "property": "orbital make-up of the electronic states", "method": {"name": "r²SCAN, with Löwdin's projections of the states", "program": "our DFT code", "known_error": "In our tests on 61 crystals, our DFT code and VASP agreed within 0.05 eV on a centre and 1 point on a share nine times in ten, but another choice of orbitals often changes a share by 10 to 60% of itself, and typically moves a centre by 0.1 eV, or by 0.3 for an early metal's d and 0.7 for a metal's p."}, "notes": ["Our DFT code projects the states on free atoms' orbitals, made orthogonal by Löwdin's method, and our own script averages over energy, so counts and shares are approximate.", "A shell's centre is the mean energy of the middle 80% of its filled states, over all its element's atoms, and its marks are the means around their 10% and 90% points. Its count includes its share of the bonds, so a formally empty shell has one too.", "Energies are from the Fermi level, and states are counted down to −12 eV, or −17 for Ba 5p, In 5s and In 5p. A shell may have gaps between its marks, so its centre is a mean and needn't be a level. Weight in a distant band can pull a mark far out, and the centre too.", "Densities of states are of both spins, and are converged to about 5%, except beside narrow peaks and in dips. Those at the Fermi level are averaged over about 0.1 eV, so beside a steep edge they take in its tail.", "The rest of the states lies in shells that aren't named, such as most elements' outer s, or in no orbital, as between the atoms. Most metals' empty p shells aren't projected on, so their neighbours' counts and shares take in part of that weight.", "The empty d shell of Ba is projected on for the shares, and not for the counts.", "The d shell of Ba is wide enough to take in part of the neighbours' states, so its weight at the Fermi level can be too high.", "These states are calculated without spin–orbit coupling, which would split Ba 5p and In 5p."], "structure": {"cell": {"a": 8.817, "c": 8.528}, "sites": [["Ba", "4a", 0, 0, 0.25], ["Ag", "16l", 0.1429, 0.6429, 0.1644], ["In", "8h", 0.3456, 0.8456, 0]], "relaxed_in": "r²SCAN", "starting_structure": "a calculated one from the Alexandria database"}, "values": {"filled_shells": {"Ba 5p": {"electrons_per_atom": 6.0, "centre_eV": -14.13, "lower_mark_eV": -14.3, "upper_mark_eV": -14.0}, "Ag 4d": {"electrons_per_atom": 9.8, "centre_eV": -5.0, "lower_mark_eV": -5.9, "upper_mark_eV": -4.0}, "In 5s": {"electrons_per_atom": 1.5, "centre_eV": -5.63, "lower_mark_eV": -7.6, "upper_mark_eV": -1.5}, "In 5p": {"electrons_per_atom": 2.7, "centre_eV": -2.33, "lower_mark_eV": -5.8, "upper_mark_eV": -0.3}}, "states_at_the_fermi_level_per_eV_per_atom": 0.46, "mean_states_per_eV_per_atom_in_ranges_from_the_fermi_level": {"−1.5 to 0 eV": 0.39, "−0.3 to 0 eV": 0.46, "0 to 0.3 eV": 0.47, "0 to 1.5 eV": 0.32}, "shares_at_the_fermi_level_percent": {"In 5p": 50, "Ba 5d": 24, "Ag 4d": 8, "In 5s": 4, "the rest": 14}, "states_at_the_fermi_level_per_eV_per_atom_of_its_element": {"Ba 5d": 0.78, "Ag 4d": 0.068, "In 5s": 0.057, "In 5p": 0.81}}, "ground_state": {"method": "r²SCAN", "program": "our DFT code", "energy_above_hull_meV_per_atom": 31, "magnetic_order": "none"}, "notes_on_the_results": {"notes": ["Within 1.5 eV of the Fermi level the density of states, per eV and atom and averaged over about 0.1 eV, is highest (0.51) at −0.35 eV. It stays above half of that from −0.97 to +0.83 eV. Within 1.5 eV of the Fermi level it is lowest (0.19) at +1.05 eV."]}, "run_times": {"this_property": ["Our DFT code, r²SCAN single point with density of states, 2 runs (14 atoms, 6×6×6 k-mesh, 11×11×11 k-mesh for the density of states): 35 s each on 16 vCPUs (AMD EPYC).", "Of these, the runs added for the analysis of the shells (methods run: r²SCAN) used 9.3 vCPU-minutes.", "Of these, the runs added for the analysis of the Fermi level (methods run: r²SCAN) used 9.3 vCPU-minutes.", "A calculation may also rest on runs that weren't added for it."]}}